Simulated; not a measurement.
{"fragment": "Ti(NH2)Br3", "formula": "TiH2NBr3", "face": "TiN(100)", "about": "Part of a network of reactions for the thermal atomic layer deposition of TiN on itself. The slab was cut from the crystal at rev-vdW-DF2's lattice (a = 4.230 Å), and is 6.4 Å thick, with its lowest 50% of atoms held and N and Ti outermost. In rev-vdW-DF2 it had the lowest surface energy of 6 endings with the film's own formula, of 6 low-index faces that aren't polar, each in its smallest cell. In rev-vdW-DF2's tests of this slab with Cl, CO and an adatom, a finer k-mesh than the energies' moved an energy of adsorption by up to 0.03 eV (1.4%), a wider cell (where the site was the same) by 0.010 eV (0.5%), and more held layers by 0.12 eV (6.2%), where the percentages are of those energies' mean size. Its low work function can bring the program's warning of density in the vacuum, but 7.5 Å more vacuum moved the energies of NH₃, NH₂ and Br by under 0.001 eV (0.1% of their binding). Vibrations are taken on a rigid slab, so by the reduced mass the stretch of a bond to one of its N, other than H's, can be a quarter or more too low.", "method": "Plane-wave PAW DFT. rev-vdW-DF2 made the structures and vibrations, from starts that learned potentials proposed, and r²SCAN+rVV10, optB88-vdW and RPBE are single points on those structures. optB88-vdW is close kin to rev-vdW-DF2, so their agreement shows little, and RPBE has no dispersion, so it binds large fragments too weakly. A star marks what is adsorbed. Each fragment is alone in its cell on a clean face, where a film that grows is crowded and rough. Energies are electronic, with no zero-point energy unless they say so. The slab is Ti48N48, with its lowest 48 atoms held, in a cell of 1.07 nm² by 22.5 Å, with a dipole correction. Its k-mesh is 2×2 shifted for structures and 3×3 for energies, which are extrapolated from a Gaussian smearing of 0.2 eV. Each energy had a search for lower electronic states. rev-vdW-DF2's also tested for a magnet, and the other methods have spin only where it found one. Free molecules and solids were relaxed in rev-vdW-DF2 too, in cells and meshes of their own, and each method has one cutoff for them and the slab. Atoms count as bonded within 1.22 times the sum of their covalent radii plus 0.1 Å, and hollows of different stacking aren't told apart. Wavenumbers are with the slab held still, so by the reduced mass the stretch of a bond to one of its atoms is too low, by up to about half where that atom is much the lighter.", "search": "The learned potential PET-MAD relaxed 112 starts, which were made by docking it at random sites. It then tried 96 changes to the lowest. Another learned potential relaxed 144 more starts. DFT relaxed 2 of the proposed structures.", "known_errors": ["Against 9 binding energies of H, O and small molecules on Ru, Rh and Ir, derived from measurements, the mean absolute error was 0.33 eV (29% of the mean size) in rev-vdW-DF2, 0.49 (43%) in r²SCAN+rVV10, 0.33 (29%) in optB88-vdW and 0.29 (25%) in RPBE. In rev-vdW-DF2, all of them were too strong. RPBE's error is mostly that of NH₃ and two alkanes, which it binds too weakly or not at all. In rev-vdW-DF2, 7 differences between them of over 0.2 eV (0.61 on average) were 25% off, and 100% had the right sign. So rev-vdW-DF2 missed our pass mark (0.2 eV and 25%, with differences under 50% off and 85% right in sign). Trends between faces are barely tested. No measured case had a halogen, a precursor or a large ligand, or was on Mo or a compound.", "In all 26 whole reactions that were checked against tabulated enthalpies (of metal halides, carbonyls and RuO₄), all four methods put the way from the gaseous precursor to the film too far uphill, by a mean 1.6 to 1.9 eV a molecule (47% to 57% of the mean size). Their spread doesn't show this error, and how it's shared among the steps is unknown.", "A random 75 early fragments were searched again, about three times as hard and from another seed. In rev-vdW-DF2 that found a state over 0.1 eV lower (3% of a mean formation energy) in 6 of them, by at most 0.8 eV. The larger ones among them had had about 50 to 65 starts on PET-MAD, where later ones have 112."], "first_starts_that_became_something_else_on_PET-MAD": {"Ti(NH2)Br2* + Br*": 13}, "formation_energy_eV": {"reaction": "Ti(solid) + 3 HBr(g) + NH3(g) → Ti(NH2)Br3* + 2 H2(g)", "rev-vdW-DF2": -8.04, "r²SCAN+rVV10": -8.83, "optB88-vdW": -8.46, "RPBE": -6.05, "range": "2.78 eV, 35% of their mean size (0.79 eV without RPBE)", "signs": "agree"}, "in_rev-vdW-DF2": {"bonded": "Ti to 1 N and 4 Ti; Br to 1 Ti (×3); N to 1 Ti", "bonds_to_the_slab_Å": {"Ti1–N(s)": [1.95], "Ti1–Ti(s)": [2.95, 3.02, 3.02, 3.04], "Br2–Ti(s)": [2.71], "Br3–Ti(s)": [2.71], "Br4–Ti(s)": [2.69], "N5–Ti(s)": [2.17]}, "own_bonds_Å": {"Ti1–Br2": 2.54, "Ti1–Br3": 2.54, "Ti1–Br4": 2.57, "Ti1–N5": 2.06, "N5–H6": 1.02, "N5–H7": 1.02}, "bader_charge_e": -0.74, "bader_charges_e": {"Ti1": 1.67, "Br2": -0.62, "Br3": -0.62, "Br4": -0.63, "N5": -1.25, "H6": 0.35, "H7": 0.35}, "work_function_eV": {"clean": 3.17, "with_it": 4.08}, "d_band_centre_of_the_bonded_atoms_when_clean_eV": 0.79, "largest_move_of_a_slab_atom_Å": 0.18, "wavenumbers_cm-1": "49 62 66 101 101 112 114 124 156 218 220 271 316 360 509 539 665 672 1472 3361 3447", "poses_and_their_eV_above_it_on_the_structures_mesh": [["Ti to 1 N and 4 Ti; Br to 1 Ti (×3); N to 1 Ti", 0.0], ["Ti to 1 Ti; Br to 1 Ti (×3); N to 1 Ti", 2.07]], "structure_Å": "Ti1 0.00 0.00 2.04; Br2 -0.41 2.43 2.66; Br3 0.55 -2.40 2.66; Br4 -2.45 -0.49 2.65; N5 2.02 0.40 2.18; H6 2.59 -0.33 2.60; H7 2.27 1.30 2.61; Ti(s) -0.46 2.15 -0.03; Ti(s) -2.18 -0.44 -0.02; Ti(s) 0.40 -2.16 -0.03; Ti(s) 2.10 0.42 0.01; N(s) -0.04 -0.01 0.10"}, "run_times": ["a search for a fragment's poses with the learned potential PET-MAD (103 atoms): 358 s on 16 vCPUs (AMD EPYC).", "relaxations with a learned potential, and not DFT (103 atoms): 24 s on one shared H100.", "rev-vdW-DF2 relaxation of a slab, 3 runs (96 to 103 atoms): 72 to 126 s each on 16 vCPUs (AMD EPYC, Intel Xeon).", "rev-vdW-DF2 single point on a slab, with a search for lower electronic states, 3 runs (96 to 103 atoms): 50 to 1,047 s each on 16 vCPUs (AMD EPYC, Intel Xeon).", "r²SCAN+rVV10 single point on a slab, with a search for lower electronic states, 2 runs (96 to 103 atoms): 131 to 546 s each on 16 vCPUs (AMD EPYC, Intel Xeon).", "optB88-vdW single point on a slab, with a search for lower electronic states, 2 runs (96 to 103 atoms): 105 to 278 s each on 16 vCPUs (Intel Xeon).", "RPBE single point on a slab, with a search for lower electronic states, 2 runs (96 to 103 atoms): 47 to 61 s each on 16 vCPUs (AMD EPYC, Intel Xeon).", "rev-vdW-DF2 force constants of an adsorbate by finite differences in the DFT code, 2 runs (103 atoms): 431 to 545 s each on 16 vCPUs (AMD EPYC, Intel Xeon)."]}